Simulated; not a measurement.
{"formula": "CrCo2Ru", "space_group": "P4/mmm", "property": "electric field gradients and quadrupole couplings", "method": {"name": "r²SCAN", "program": "dft", "known_error": "In our tests on 74 crystals, none a known magnet or with a U, 83 quadrupole couplings lay typically 10% from the measured ones, but small ones can be far off, and in four salts with nearly degenerate d orbitals Fe's Mössbauer splittings were mostly 1.6 to 3 times too large."}, "notes": ["The gradients are for atoms at rest. Vzz is the tensor's principal value of largest size. A coupling is the size of eQVzz/h, for the isotope's tabulated quadrupole moment Q (Stone, IAEA, INDC(NDS)-0833, 2021).", "The gradients are those of the magnetic state, whose order, uneven filling of the orbitals or slight distortion can give a site a gradient or an asymmetry that the structure's symmetry forbids. Where it makes a site's atoms differ, the largest is given. An NQR line leaves out the hyperfine field of that order, which would split it.", "The remaining notes are on the crystal's structure and ground state.", "r²SCAN puts the magnetic metals Cr, Fe and Co too low in energy beside many of their compounds, so one that has been made can seem unstable, most of all where that element is among its competing phases.", "r²SCAN can give a metal moments that are too large, or that the real one lacks, and can choose the wrong order."], "caution": "Some of these results are doubtful; see the notes after them.", "structure": {"cell": {"a": 3.603, "c": 3.763}, "sites": [["Cr", "1a", 0, 0, 0], ["Co", "2e", 0, 0.5, 0.5], ["Ru", "1c", 0.5, 0.5, 0]], "relaxed_in": "r²SCAN", "starting_structure": "a calculated one from the Alexandria database"}, "values": {"sites": {"Cr": {"Vzz_1e21_V_per_m2": 0.58, "asymmetry": 0.0, "isotope": "53Cr", "quadrupole_coupling_size_MHz": 2.09, "highest_NQR_line_MHz": 1.05}, "Co": {"Vzz_1e21_V_per_m2": -1.53, "asymmetry": 0.71, "Vzz_axis": "along c", "isotope": "59Co", "quadrupole_coupling_size_MHz": 15.6, "highest_NQR_line_MHz": 3.16}, "Ru": {"Vzz_1e21_V_per_m2": -5.26, "asymmetry": 0.0, "isotope": "101Ru", "quadrupole_coupling_size_MHz": 58.5, "highest_NQR_line_MHz": 17.5}}}, "ground_state": {"method": "r²SCAN", "program": "dft", "energy_above_hull_meV_per_atom": 97, "magnetic_order": "ferrimagnetic"}, "notes_on_the_results": {"notes": ["By Löwdin's projections, Co's d orbitals hold 7.71 electrons, and dxy + dx²−y² − (dxz + dyz)/2 − dz² is −0.01, with z along the axis of Vzz. These counts move charge from anions to cations, so they compare only between sites with like neighbours, and to about 0.03 electron. A positive imbalance makes Vzz more positive, but uneven p orbitals, which aren't counted, often outweigh it.", "At Cr and Ru, a coarser mesh of k-points may change the gradient by up to a quarter, or by 0.04 × 10²¹ V/m² where it is small.", "The remaining notes are on the crystal's structure and ground state.", "The ground state leaves out spin–orbit coupling, which is strong on Ru, and can change or remove the moments, and with them the order and any gap."]}, "run_times": {"this_property": ["r²SCAN single point with electric field gradients, 2 runs (4 atoms, spin-polarised): 48 s (7,680 k-points) and 1.7 min (20,328 k-points) on 16 vCPUs (AMD EPYC).", "r²SCAN single point (4 atoms, 4,056 k-points, spin-polarised): 1.7 min on 4 vCPUs (AMD EPYC).", "Together these used 47 vCPU-minutes."]}}